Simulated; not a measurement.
{"formula": "SrAgVO4", "space_group": "P2_1/m", "property": "orbital make-up of the electronic states", "method": {"name": "r²SCAN, with Löwdin's projections of the states", "program": "our DFT code", "known_error": "In our tests on 61 crystals, our DFT code and VASP agreed within 0.05 eV on a centre and 1 point on a share nine times in ten, but another choice of orbitals often changes a share by 10 to 60% of itself, and typically moves a centre by 0.1 eV, or by 0.3 for an early metal's d and 0.7 for a metal's p."}, "notes": ["Our DFT code projects the states on free atoms' orbitals, made orthogonal by Löwdin's method, and our own script averages over energy, so counts and shares are approximate.", "A shell's centre is the mean energy of the middle 80% of its filled states, over all its element's atoms, and its marks are the means around their 10% and 90% points. Its count includes its share of the bonds, so a formally empty shell has one too.", "What a shell has below the lowest energy that is counted, as in the 2s bands of N, O and F, is left out, so its count can be short.", "Energies are from the valence-band top, and states are counted down to −12 eV. A shell may have gaps between its marks, so its centre is a mean and needn't be a level. Weight in a distant band can pull a mark far out, and the centre too.", "The shares of the highest filled and the lowest empty state are means over any states that are degenerate with them. Those within 0.3 eV can differ, since a flatter band nearby can outweigh that state.", "The rest of the states lies in shells that aren't named, such as most elements' outer s, or in no orbital, as between the atoms. At the lowest empty state it is so large that the named shells are a poor description. Most metals' empty p shells aren't projected on, so their neighbours' counts and shares take in part of that weight.", "The empty d shell of Sr is projected on for the shares, and not for the counts.", "The d shell of Sr is wide enough to take in part of the neighbours' states, so its weight in the filled states can be too high.", "The remaining notes are on the crystal's structure and ground state.", "r²SCAN puts Cu's and Ag's filled d levels too high, so such a compound's gap is typically 0.8 to 1.5 eV too narrow, and can close."], "structure": {"cell": {"a": 5.577, "b": 5.825, "c": 7.035, "beta": 113.17}, "sites": [["Ag", "2e", 0.0953, 0.25, 0.4869], ["Sr", "2e", 0.2945, 0.25, 0.0609], ["V", "2e", 0.7223, 0.25, 0.6839], ["O", "2e", 0.4956, 0.25, 0.7967], ["O", "2e", 0.6076, 0.25, 0.4219], ["O", "4f", 0.0729, 0.5194, 0.2211]], "relaxed_in": "r²SCAN", "starting_structure": "a calculated one from the Alexandria database"}, "values": {"filled_shells": {"Ag 4d": {"electrons_per_atom": 9.9, "centre_eV": -1.53, "lower_mark_eV": -3.3, "upper_mark_eV": -0.4}, "V 3d": {"electrons_per_atom": 3.0, "centre_eV": -3.71, "lower_mark_eV": -4.3, "upper_mark_eV": -2.1}, "O 2p": {"electrons_per_atom": 4.9, "centre_eV": -2.65, "lower_mark_eV": -4.1, "upper_mark_eV": -0.7}}, "shares_within_0.3_eV_of_the_valence_band_top_percent": {"O 2p": 50, "Ag 4d": 47, "V 3d": 1, "Sr 4d": 1, "the rest": 2}, "shares_within_0.3_eV_of_the_conduction_band_bottom_percent": {"V 3d": 52, "O 2p": 16, "Sr 4d": 4, "Ag 4d": 1, "the rest": 28}, "shares_of_the_highest_filled_state_percent": {"O 2p": 52, "Ag 4d": 43, "V 3d": 3, "the rest": 1}, "shares_of_the_lowest_empty_state_percent": {"O 2p": 8, "V 3d": 6, "Ag 4d": 2, "Sr 4d": 1, "the rest": 83}}, "ground_state": {"method": "r²SCAN", "program": "our DFT code", "energy_above_hull_meV_per_atom": 66, "magnetic_order": "none"}, "run_times": {"this_property": ["Our DFT code, r²SCAN single point with density of states, 2 runs (14 atoms, 100 k-points, 990-point k-mesh for the density of states): 27 to 30 s each on 16 vCPUs (AMD EPYC).", "Of these, the runs added for the analysis of the shells (methods run: r²SCAN) used 7.2 vCPU-minutes.", "Of these, the runs added for the analysis of the band edges (methods run: r²SCAN) used 8.0 vCPU-minutes.", "A calculation may also rest on runs that weren't added for it."]}}